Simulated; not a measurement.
{"formula": "Ca2ZnAs2", "space_group": "Cmc2_1", "property": "band gap under pressure", "method": {"name": "r²SCAN, from cells of slightly less and more volume with the shape and atoms relaxed, at 0 K", "program": "our DFT code", "known_error": "In our tests of r²SCAN on nine mostly stiff crystals without moments, the gap's dE/d ln V was on average 1.0 eV from the measured one and its dE/dP 7 meV per GPa, though a soft crystal's error per GPa can be many times that."}, "notes": ["The remaining notes are on the crystal's structure and ground state.", "The gap in r²SCAN is typically 20 to 30% too narrow, by our tests."], "caution": "The crystal's structure or ground state is in some doubt; see the notes after the results.", "structure": {"cell": {"a": 4.188, "b": 15.888, "c": 7.13}, "sites": [["Ca", "4a", 0, 0.0303, 0], ["Ca", "4a", 0, 0.2037, 0.3334], ["Zn", "4a", 0, 0.4063, 0.1542], ["As", "4a", 0, 0.1706, 0.7426], ["As", "4a", 0, 0.4361, 0.7914]], "relaxed_in": "r²SCAN", "starting_structure": "a calculated one, made by putting other elements into a structure from the Materials Project or the Crystallography Open Database and relaxing it with the learned potential PET-OMat"}, "values": {"gap_slope_with_pressure_meV_per_GPa": -27.2, "gap_slope_with_log_volume_eV": 1.37, "least_direct_gap_slope_with_log_volume_eV": -2.16, "hydrostatic_bulk_modulus_GPa": 50.3}, "ground_state": {"method": "r²SCAN", "program": "our DFT code", "energy_above_hull_meV_per_atom": 0, "band_gap_eV": 1.24, "magnetic_order": "none"}, "notes_on_the_results": {"notes": ["With 2% less and more volume (steps of 0.02 in ln V), and the shape and atoms relaxed, the pressure changes by +1.04 and −0.97 GPa, which is a bulk modulus of 50.3 GPa. Each 1% of volume changes a by 0.19%, b by 0.27% and c by 0.54%.", "The r²SCAN gap changes by −29 meV when squeezed and by +26 meV when stretched, so dE/d ln V is 1.37 eV and dE/dP is −27.2 meV per GPa.", "The least direct gap changes by +39 meV when squeezed and by −47 meV when stretched, so its dE/d ln V is −2.16 eV and its dE/dP is 43.0 meV per GPa.", "The remaining notes are on the crystal's structure and ground state.", "Only estimates put some other structures of this formula higher, so one may still be lower. They rest partly on a stored DFT result in ABINIT's r²SCAN, shifted by a fit to the scale of our DFT code's r²SCAN, and partly on a structure that a learned potential relaxed, and DFT didn't."]}, "run_times": {"this_property": ["Our DFT code, r²SCAN relaxation in a fixed cell, 8 runs (10 atoms, 162 k-points): from 14 s (2 steps) to 23 s (3 steps) on 16 vCPUs (AMD EPYC), summing to 2.5 min.", "Our DFT code, r²SCAN single point with band energies, 3 runs (10 atoms, 48 k-points): from 14 s (bands at 26 k-points) to 15 s (bands at 27 k-points) on 4 vCPUs (AMD EPYC), summing to 44 s.", "Together these used 44 vCPU-minutes."]}}